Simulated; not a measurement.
{"formula": "Ho2Au5F21", "space_group": "P-1", "property": "band gap", "method": {"name": "HSE06, without phonons or spin–orbit coupling, but for the values that name the coupling", "program": "our DFT code", "known_error": "In our one test on a compound with trivalent Cu, Ag or Au, the mixed-valent AgO, HSE06's gap was a few tenths of an eV narrower than the measured one, though it often overstates other metals' gaps between d levels."}, "notes": ["If this gap lies between the filled and the empty d levels of Au, excitations within that shell can absorb light far below it.", "Real 4f levels can lie within the gap, and absorb light below it.", "Coordinates of k are in the reciprocal axes of the conventional cell.", "The remaining notes are on the crystal's structure and ground state.", "Ho is calculated as trivalent, with its 4f electrons held in the core, so their moment and levels are left out. Its PAW file is pslibrary's, regenerated with an added f projector that was set by agreement with VASP.", "The ground state's values with spin–orbit coupling are our DFT code's without it, plus the changes that VASP finds in r²SCAN, since our DFT code can't add it with our PAW files that hold 4f electrons in the core."], "caution": "The crystal's structure or ground state is in some doubt; see the notes after the results.", "values": {"band_gap_eV": 4.02, "gap_type": "direct", "valence_top_at": "Γ", "conduction_bottom_at": "Γ", "least_direct_gap_eV": 4.02, "band_gap_with_spin_orbit_eV": 3.88, "least_direct_gap_with_spin_orbit_eV": 3.88}, "structure": {"cell": {"a": 7.814, "b": 8.993, "c": 11.806, "alpha": 89.1, "beta": 87.12, "gamma": 87.32}, "sites": [["Ho", "2i", 0.1647, 0.1831, -0.0029], ["Ho", "2i", 0.1769, 0.3129, 0.4946], ["Au", "2i", 0.0579, 0.5072, 0.7879], ["Au", "2i", 0.0608, 0.981, 0.7005], ["Au", "2i", 0.3163, 0.7202, 0.405], ["Au", "2i", 0.3368, 0.7766, 0.0938], ["Au", "2i", 0.4751, 0.7486, 0.761], ["F", "1a", 0, 0, 0], ["F", "1g", 0, 0.5, 0.5], ["F", "2i", 0.0056, 0.1436, 0.421], ["F", "2i", 0.0716, 0.397, 0.0881], ["F", "2i", 0.0735, 0.7237, 0.3749], ["F", "2i", 0.0824, 0.1228, 0.1881], ["F", "2i", 0.095, 0.3857, 0.3105], ["F", "2i", 0.0987, 0.7322, 0.073], ["F", "2i", 0.1448, 0.1103, 0.8119], ["F", "2i", 0.2009, 0.414, 0.6681], ["F", "2i", 0.2044, 0.0852, 0.5908], ["F", "2i", 0.2046, 0.3971, 0.89], ["F", "2i", 0.2886, 0.7154, 0.8673], ["F", "2i", 0.3181, 0.7406, 0.6432], ["F", "2i", 0.3246, 0.9692, 0.0151], ["F", "2i", 0.3356, 0.5071, 0.4442], ["F", "2i", 0.306, 0.9232, 0.3586], ["F", "2i", 0.3435, 0.2113, 0.3531], ["F", "2i", 0.3571, 0.5921, 0.1749], ["F", "2i", 0.3745, 0.244, 0.1113], ["F", "2i", 0.4267, 0.1849, 0.8839], ["F", "2i", 0.4437, 0.2686, 0.5648]], "relaxed_in": "r²SCAN", "starting_structure": "a measured one from the Crystallography Open Database"}, "ground_state": {"method": "r²SCAN", "program": "our DFT code", "energy_above_hull_meV_per_atom": 0, "band_gap_eV": 2.34, "band_gap_with_spin_orbit_eV": 2.2, "magnetic_order_without_4f_moments": "none"}, "notes_on_the_results": {"notes": ["The valence bands are as high at a point near k = (0.17, −0.38, 0.06), to within 0.01 eV.", "The gap with spin–orbit coupling is HSE06's, less the 0.14 eV that the coupling takes from the gap in VASP's r²SCAN on this structure. That is only an estimate, and may be too wide, since VASP's band edges weren't searched for. The least direct gap with it is estimated in the same way. The coupling can't be added in our DFT code, since our PAW files with 4f electrons in the core are only scalar-relativistic.", "In hindsight, the test on AgO probably shows no error of HSE06's.", "The remaining notes are on the crystal's structure and ground state.", "The ground state's band edges weren't searched for again with spin–orbit coupling, so its gap with that may be too wide."]}, "run_times": {"this_property": ["Our DFT code, HSE06 single point with band energies (56 atoms, 12 k-points, bands at 8 k-points): 27 min on 32 vCPUs (Intel Xeon)."]}}